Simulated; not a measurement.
{"formula": "Na2SnBr6", "space_group": "P-31m", "property": "Mössbauer parameters", "of": {"nucleus": "119Sn"}, "method": {"name": "r²SCAN+rVV10", "program": "dft", "known_error": "In our tests its isomer shifts missed 27 measured ones by 0.12 mm/s on average, and its splittings were typically a quarter off, and too large for tin(II)."}, "notes": ["The parameters are for atoms at rest. Velocities are for the γ ray of 23.87 keV. The splitting has the sign of eQVzz, for the excited level's tabulated quadrupole moment Q of −132 mb (Stone, IAEA, INDC(NDS)-0833, 2021).", "The isomer shift is against CaSnO₃ or SnO₂, from the density at the nucleus by a straight line that is fitted to the measured shifts of 27 sites. How well it ranks similar crystals hasn't been tested.", "Spin–orbit coupling is left out, which can move the gradients at and beside Sn. In our tests it moved some heavy elements' by next to nothing, and Bi's in Bi₂Se₃ by over half.", "The remaining notes are on the crystal's structure and ground state.", "The gap of a halide in r²SCAN+rVV10 is typically 25 to 35% too narrow, by our tests."], "values": {"sites": {"Sn": {"isomer_shift_mm_per_s": 1.04, "quadrupole_splitting_mm_per_s": 0.0, "Vzz_1e21_V_per_m2": -0.006, "asymmetry": 0, "Vzz_axis": "along c"}}}, "structure": {"cell": {"a": 7.082, "c": 6.402}, "sites": [["Na", "2c", "1/3", "2/3", 0], ["Sn", "1a", 0, 0, 0], ["Br", "6k", 0.3017, 0, 0.2405]], "relaxed_in": "r²SCAN+rVV10", "starting_structure": "a calculated one, made by putting other elements into a structure from the Materials Project or the Crystallography Open Database and relaxing it with the learned potential PET-OMat"}, "ground_state": {"method": "r²SCAN+rVV10", "program": "dft", "energy_above_hull_meV_per_atom": 8, "magnetic_order": "none"}, "notes_on_the_results": {"notes": ["By Löwdin's projections, Sn's valence shell holds 1.17 s and 1.89 p electrons, of which the p orbital along the axis of Vzz holds 0.62 electrons, and the two across it 0.64 each on average. These counts move charge from anions to cations, so they compare only between sites with like neighbours, and to about 0.03 electron. In our tests an imbalance of under 0.2 electron followed the gradient poorly. In a few test crystals an s electron was worth about +3.6 mm/s of shift, and a p electron −0.4.", "The remaining notes are on the crystal's structure and ground state.", "The crystal lies 8 meV per atom above another structure of this formula, one built by analogy with a form of K₂SnBr₆, in space group P2_1/c."]}, "run_times": {"this_property": ["r²SCAN+rVV10 single point with electric field gradients (9 atoms, 150 k-points): 17 s on 4 vCPUs (Intel Xeon).", "r²SCAN+rVV10 single point (9 atoms, 150 k-points): 27 s on 4 vCPUs (Intel Xeon).", "Together these used 2.9 vCPU-minutes."]}}